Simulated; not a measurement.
{"formula": "ZnS", "space_group": "F-43m", "property": "relaxed structure and ground state", "method": {"name": "r²SCAN+D4", "program": "dft", "in_general": "The crystal is relaxed with density functional theory in a plane-wave PAW code, using r²SCAN+D4, with spin. That is r²SCAN, a meta-GGA functional, with the D4 correction for dispersion forces. DFT starts from a learned potential's guess (PET-MAD or PET-OMat) where that lies near the starting structure, and from the starting structure too where the guess goes far. A few collinear magnetic orders are tried wherever a moment survives, and the relaxation keeps the starting symmetry unless such an order lowers it. All this is at 0 K, for perfectly ordered crystals, without zero-point energy, spin–orbit coupling or a Hubbard U. D4 adds an attraction between pairs of atoms, whose strength goes by their elements, their numbers of neighbours and their estimated charges, and a term for triples. For many elements the pairs' strength can change abruptly with the number of neighbours, which put steps of up to 40 meV per atom in the energies of their measured crystals as we scaled the cells. Such steps turned up with Be, Na, Mg, K, Ca, Cr, Mn, Fe, Co, Ni, Rb, Sr, Tc, Ru, Pd, In, Sn, Cs, Ba, Eu, Re, Os, Tl and Pb, though seldom with some of them. Smaller ones, of up to about 7 meV per atom, also turned up with some of the other elements, most often Mo and W."}, "structure": {"cell": {"a": 5.369}, "sites": [["Zn", "4a", 0, 0, 0], ["S", "4c", 0.25, 0.25, 0.25]], "relaxed_in": "r²SCAN+D4", "starting_structure": "a measured one from the Crystallography Open Database", "before_relaxation": {"space_group": "F-43m", "cell": {"a": 5.409}, "sites": [["Zn", "4a", 0, 0, 0], ["S", "4c", 0.25, 0.25, 0.25]]}}, "values": {"volume_Å3_per_atom": 19.35, "density_g_per_cm3": 4.18, "formation_energy_eV_per_atom": -0.989, "band_gap_eV": 2.75, "least_direct_gap_eV": 2.75, "magnetic_order": "none"}, "measured": ["Measured at an unlisted temperature: a = 5.409 Å (Skinner, American Mineralogist 46, 1399, 1961; COD 9000107). The relaxed volume is 2.2% smaller."], "notes_on_the_results": {"notes": ["Relaxed ZnS: space group F-43m, 2 atoms in the primitive cell, 19.35 Å³ per atom, 4.18 g/cm³", "Neighbours: Zn has 4 S at 2.32 Å [ZnS₄ tetrahedron]. S has 4 Zn at 2.32 Å. The shortest Zn–Zn distance is 3.80 Å.", "Formation energy: −0.989 eV per atom, from hcp Zn (space group P6_3/mmc) and orthorhombic S₈ (space group Fddd).", "Magnetism: no moments survive from a start with parallel spins.", "Band gap (r²SCAN+D4): 2.75 eV, direct, at Γ."]}, "run_times": {"this_calculation": ["r²SCAN+D4 single point, 2 runs (2 atoms): 4 s (1,024 k-points) and 8 s (6×6×6 k-mesh, spin-polarised) on 4 vCPUs (Intel Xeon).", "r²SCAN+D4 relaxation (2 atoms, 6×6×6 k-mesh, 4 steps): 6 s on 4 vCPUs (Intel Xeon).", "r²SCAN+D4 single point with band energies, 2 runs (2 atoms, 6×6×6 k-mesh): 2 s (bands at 2 k-points) and 7 s (bands at 68 k-points) on 4 vCPUs (Intel Xeon).", "Together these used 1.8 vCPU-minutes."]}}